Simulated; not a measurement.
{"formula": "Sr3WN4", "space_group": "Pmn2_1", "property": "doping limits", "method": {"name": "r²SCAN supercells of the charged native defects, at one k-point, corrected for their size, and set against HSE06's band edges", "program": "VASP 6.6.1, with our DFT code for the band edges and the permittivity, and pydefect 0.10.1 for the correction", "known_error": "Where two crystals' limits differed by 0.75 eV or more, the one with the lower value had reached the higher measured carrier density in 26 of 26 p-type pairs, mostly against three oxides, and 36 of 47 n-type ones, and in wide gaps the limits can be too hopeful by 0.7 eV or more."}, "notes": ["The limits are from vacancies of Sr, W and N; the vacancy of a whole WN₄ ion; interstitial Sr, W and N; the antisites N on Sr, N on W, Sr on N, W on N, W on Sr and Sr on W. Net charges are in brackets, with any spin. With its electrons paired, each is taken at its usual charges, or, if it has none, at growing charges of both signs, up to one that is too great for it, and beyond 4 only as far as its ions' full charges lead. Unpaired electrons are tried where one of those states has a level for them. A listed state needn't be the defect's stable one anywhere in the gap, and at a high charge may include carriers that the host traps beside it. No molecular ion was calculated as an interstitial. The supercell has 64 atoms, and its images lie 11.4 Å apart. There, at one mean-value k-point, away from Γ, VASP relaxed 145 defect structures with PBEsol, and then, with r²SCAN, each defect's best at each charge that it held. A relaxation stops, often at its first step in the second functional, once it is predicted to gain under 4 meV more in the first or 8 meV in the second, and that gain is counted. One that runs out of steps may have up to 50 meV left. The size correction (after Kumagai and Oba) uses a static permittivity of 8.9 to 11.7 by axis.", "A limit is the Fermi level at which the first of these native defects costs nothing, and says nothing of whether a dopant dissolves or is shallow.", "The remaining notes are on the crystal's structure and ground state.", "The gap in r²SCAN is typically 20 to 30% too narrow, by our tests."], "caution": "The crystal's structure or ground state is in some doubt; see the notes after the results.", "structure": {"cell": {"a": 7.922, "b": 6.885, "c": 5.69}, "sites": [["Sr", "2a", 0, 0.1437, 0], ["Sr", "4b", 0.2433, 0.3255, 0.4989], ["W", "2a", 0, 0.821, 0.4662], ["N", "2a", 0, 0.0878, 0.5459], ["N", "2a", 0, 0.8161, 0.142], ["N", "4b", 0.2023, 0.692, 0.5525]], "relaxed_in": "r²SCAN", "starting_structure": "a calculated one from the Open Quantum Materials Database"}, "values": {"host_band_gap_eV": 3.13, "p_type_limit_above_valence_band_eV": 0.38, "n_type_limit_below_conduction_band_eV": -0.4, "growth_for_these_limits": "the best for each doping"}, "ground_state": {"method": "r²SCAN", "program": "our DFT code", "energy_above_hull_meV_per_atom": 49, "magnetic_order": "none"}, "notes_on_the_results": {"notes": ["Aligned by the mean electrostatic potential, HSE06's valence-band top lies 0.49 eV below r²SCAN's, and its conduction-band bottom 0.16 eV above r²SCAN's, whose gap is 2.48 eV with the supercell's settings. These values leave out spin–orbit coupling, which hardly changes the ground state's gap. HSE06 can make a gap this wide too narrow, and both limits too hopeful. In our tests the limits were up to 0.7 eV too hopeful in main-group oxides and nitrides, and the gaps fell shortest in salts, while those of titanates and a tantalate were about right. The chemical potentials are bounded by the crystal's competing phases, calculated in our DFT code with r²SCAN at 0 K, and by N₂ at 1000 K and 1 bar, with free energies from CODATA and the NIST-JANAF tables. Any lower form of its own formula is ignored.", "p-type limit: 0.38 eV, counted from the valence-band top into the gap. With the Fermi level there, Sr on N (3+) costs nothing. This is in the growth that favours p-type doping most, with chemical potentials, counted from the elements at 0 K, of −0.89 eV for Sr, −2.29 eV for W and −1.03 eV for N, in equilibrium with N₂ gas at 1000 K and 1 bar and solid Sr₅W₂N₇ (structure by analogy). The limit depends on how stable solid Sr₅W₂N₇ really is, for which only a predicted structure was used.", "In that growth, with the Fermi level at the valence-band top, the formation energies, in the order in which the donors would pin it, are −1.15 eV for Sr on N (3+), −0.72 eV for interstitial Sr (2+), −0.35 eV for the N vacancy (+), −1.05 eV for W on Sr (4+), −0.58 eV for the WN₄ vacancy (4+), −0.18 eV for the WN₄ vacancy (3+, spin 1/2), 0.13 eV for W on Sr (3+, spin 1/2), 0.57 eV for the WN₄ vacancy (5+, spin 1/2), 1.99 eV for interstitial W (5+, spin 1/2), 0.81 eV for Sr on N (2+, spin 1/2), 2.70 eV for the WN₄ vacancy (6+), 3.18 eV for interstitial W (6+), 2.52 eV for interstitial N (3+), 3.67 eV for W on N (4+, spin 1/2), 3.09 eV for N on W (3+), 4.44 eV for W on N (3+), 1.55 eV for interstitial N (+, spin 1), 3.45 eV for N on W (2+, spin 1/2), 8.90 eV for W on N (5+), 5.79 eV for W on N (2+, spin 1/2), 3.15 eV for Sr on N (+), 4.39 eV for N on Sr (+), 5.03 eV for N on W (+) and 7.06 eV for W on N (+). Where a defect costs more at a greater charge, by these energies it never takes that charge with the Fermi level in the gap. For a lower form of W on N (5+) and W on N (7+) there is only a rough estimate from PBEsol, by which each would pin the Fermi level later. Sr on N (3+) has 3 N at 2.55 to 3.01 Å and 1 Sr at 3.07 Å, where N had 1 W at 1.85 Å and 3 Sr at 2.40 Å (of which 2 Sr are now 3.45 to 3.61 Å away and 1 W is now 3.36 Å away), and lies 1.9 Å off the site, and one Sr atom has moved 2.5 Å away from the defect's site.", "n-type limit: −0.40 eV, counted from the conduction-band bottom into the gap, and so inside the band. Only with the Fermi level there would the Sr vacancy (2−) cost nothing. In a gap this wide, the error in that edge leaves it open whether n-type doping is hindered. This is in the growth that favours n-type doping most, with chemical potentials, counted from the elements at 0 K, of −0.13 eV for Sr, −1.53 eV for W and −1.79 eV for N, in equilibrium with solid Sr₅W₂N₇ (structure by analogy) and solid Sr₂N from the Materials Project. The limit depends on how stable solid Sr₅W₂N₇ really is, for which only a predicted structure was used.", "In that growth, with the Fermi level at the conduction-band bottom, the formation energies, in the order in which the acceptors would pin it, are 0.80 eV for the Sr vacancy (2−), 2.41 eV for Sr on W (4−), 1.81 eV for interstitial N (3−), 4.66 eV for N on Sr (5−), 1.95 eV for interstitial N (2−, spin 1/2), 2.98 eV for Sr on W (3−, spin 1/2), 3.14 eV for N on Sr (3−), 4.25 eV for N on Sr (4−, spin 1/2), 1.33 eV for the N vacancy (−), 8.50 eV for the W vacancy (6−), 8.02 eV for the W vacancy (5−, spin 1/2), 1.78 eV for interstitial N (−), 7.49 eV for N on W (4−, spin 1/2), 4.01 eV for N on Sr (2−, spin 1/2), 8.60 eV for W on N (4−, spin 1/2), 6.63 eV for N on W (3−), 7.75 eV for W on N (3−, spin 1), 2.91 eV for the Sr vacancy (−, spin 1/2), 6.99 eV for N on W (2−, spin 1/2), 7.45 eV for W on N (2−, spin 3/2), 4.64 eV for Sr on N (−), 5.46 eV for N on Sr (−, spin 1), 7.09 eV for N on W (−) and 8.05 eV for W on N (−). Where a defect costs more at a greater charge, by these energies it never takes that charge with the Fermi level in the gap. Around the Sr vacancy (2−), its 4 nearest N (at first 2.40 to 2.63 Å away) move by up to 0.3 Å outwards and 0.2 Å inwards.", "The N vacancy (3+), the N vacancy (2+), interstitial N (2+), N on Sr (3+), N on Sr (2+), Sr on N (5+) and Sr on N (4+) are left out, since each doesn't hold that charge here, and takes electrons from the valence band or from distant atoms. The N vacancy (3−), the N vacancy (2−), N on W (5−), Sr on N (3−) and Sr on N (2−) are left out, since each doesn't hold that charge here, and gives electrons to the conduction band or to distant atoms. Whether a defect holds a charge was tested only in PBEsol or r²SCAN, so a state that is left out might be held with the Fermi level between r²SCAN's band edge and HSE06's. Both limits lie beyond r²SCAN's own band edges, so such a state could pin the Fermi level sooner. A hole or an electron in a wide orbital that is made of a band's own states is taken to move with that band's edge from r²SCAN to HSE06. The formation energies above include that change, which is 0.97 eV for the WN₄ vacancy (6+), 0.49 eV for the WN₄ vacancy (5+, spin 1/2) and 0.32 eV for Sr on N (−).", "The remaining notes are on the crystal's structure and ground state.", "The crystal lies 49 meV per atom above another structure of this formula, one built by analogy with a form of Sr₃MoN₄, in space group C2/c."]}, "run_times": {"this_property": ["Our DFT code, r²SCAN single point (16 atoms, 36 k-points): 10 s on 4 vCPUs (AMD EPYC).", "Our DFT code, HSE06 single point with band energies (16 atoms, 36 k-points, bands at 1 k-point): 65 s on 16 vCPUs (AMD EPYC).", "Our DFT code, r²SCAN single point with band energies (16 atoms, 90 k-points, bands at 4 k-points): 20 s on 4 vCPUs (AMD EPYC).", "Our DFT code, r²SCAN DFPT Γ-point phonons, permittivity and Born charges with their ground state (16 atoms, 48 k-points, further k-points of its own for the field's response): 57 s on 16 vCPUs (AMD EPYC).", "pydefect, finite-size charge corrections, 197 runs: 2 to 8 s each on 4 vCPUs, summing to 7.7 min.", "Its runs, timed or not, include those on the perfect crystal, and any on an element, but not those behind its hull of competing phases."]}}